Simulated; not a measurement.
{"material": "amorphous Ti₀.₇Sc₀.₃O₁.₈₅ on In₂AsP", "family": "amorphous insulators on silicon, germanium and other cubic channels", "design": {"channel": "In2AsP", "host": "Ti", "guest": "Sc", "share": 0.3, "nitrogen": 0}, "what": "band alignment of amorphous Ti₀.₇Sc₀.₃O₁.₈₅ and In₂AsP(001), as the mean of 10 stacks", "method": "A stack is periodic, with two abrupt interfaces on In₂AsP(001), and has no native oxide, interlayer or hydrogen. No fixed charge is added. Both of the channel's faces end in In. The insulator has just enough extra anions to take the electrons of the faces' cut bonds. The channel is an unstrained, ordered cell of eight atoms, and not a random alloy. The insulator was melted and quenched between the faces by the learned potential PET-MAD, with every mass set to 25 u, under restraints that keep the channel whole, its back bonds free of anions, the anions apart and the film unpolarised. Then r²SCAN relaxed it for up to about eight steps at one k-point, with the channel's inner planes held, and lined up the two sides by the potentials at their atoms. The insulator's edges are medians over 6 cells of the glass alone, which PET-MAD quenched and r²SCAN relaxed. They are from PBE0 with 1/ε∞ of exact exchange, in one snapshot of PET-MAD's zero-point and 300 K vibrations. The channel's edges are HSE06's at r²SCAN's lattice, with the valence edge raised as spin–orbit coupling raises r²SCAN's. The code is our DFT code, but for the channel's lattice and spin–orbit shift and the glass's ε∞, which are VASP's. VASP is version 6.6.1, in our patched build r9 for the channel, and our patched build r10 for the permittivity. Stacks and cells of the glass are tested by their structures, with limits of our own, and those that fail are left out of the means. A stack fails if no chain of bonds leads through its insulator, if it holds a molecule of N₂, or if it partly crystallised. A cell of the glass fails for either of the last two reasons, and also counts as partly crystallised if neighbouring cations' bond-order vectors q₆ overlap by over 0.5 on average. One with a bond between two anions is also run in r²SCAN on 2×2×2 k-points, and fails unless it has a gap of at least 0.5 eV there. Any that fail several tests are counted under only one. The method's own check against measurements was made without these tests. In 1 of the 6 cells of the glass that count, the relaxation stopped with a force of over 0.1 eV/Å left. The largest is 0.20 eV/Å. In 5 of the 6 cells of the glass that count, the conduction edge passes over a different number of empty levels in the snapshot than at rest, so its shift with the vibrations is partly a change of level. PET-MAD gives forces in two ways, as the gradient of its energy and by a quicker direct prediction, which needn't agree with it. The glass alone was quenched with the gradient. The stacks, and the glasses in the method's own check against measurements, were quenched with the direct forces. On average, the middles of the stacks' films are 89% as dense as the glass. The optical permittivity is from r²SCAN in VASP.", "check_against_measurements": {"summary": "This method failed its check, against internal photoemission from one group on 12 channels and photoemission from seven groups on silicon. Between channels, a change in the insulator's conduction edge over the channel's valence edge was 0.68 eV off (root mean square), where 0.5 was allowed and predicting no change gives 0.70. A change of insulator was 0.69 eV off for electrons, against 0.64, and 0.87 for holes, against 0.92. Without silica, both were about twice as far off as predicting no change. Against internal photoemission, the conduction edges of insulators other than silica lay 0.5 eV too low on silicon, on average, and 0.5 eV too high on germanium. Barriers for holes were 0.7 eV too high on average, and Al₂O₃'s and HfO₂'s on silicon 0.9 to 2.3 eV too high. Nine of the alloy channels weren't compared, SiGe among them. The channel's gap, which the barrier for electrons subtracts, is unchecked, as are the density, the permittivity and the bonds.", "properties": {}}, "caveats": ["The potential feels no long-range field, and it sets where the ions near the interface end up, and so the interface's dipole. Melting eight pairs again in r²SCAN moved their mean barriers by up to 0.7 eV, and the standard errors leave that out.", "A stack has a gap if r²SCAN gives it over 0.3 eV at its one k-point. The others are averaged in, and the mean is unsound if they are the majority.", "By our own rule, a cell is partly crystallised if its cations' strongest Bragg peak is over half a perfect crystal's. Glassy ones have 0.15 to 0.4 of it, and some lie between.", "The hybrid's gaps of these glasses can miss those of real films by about 2 eV either way. Silica's is 9.9 eV against a measured 8.9 (Afanas'ev and Stesmans, 2000)."], "percent_of_stacks_with_a_gap": 100.0, "channel_gap_ev": 0.743, "values": {"electron_barrier_ev": 1.765, "hole_barrier_ev": 2.426, "insulator_gap_ev": 4.934, "density_g_cm3": 3.511, "optical_permittivity": 4.641}, "standard_errors_of_sampling": {"electron_barrier_ev": 0.062, "hole_barrier_ev": 0.069, "insulator_gap_ev": 0.082, "density_g_cm3": 0.042, "optical_permittivity": 0.064}, "standard_deviation_between_stacks_ev": 0.146, "with_the_glass_edges_from": {"r2scan": {"electron_barrier_ev": 1.041, "hole_barrier_ev": 1.664}, "hse06": {"electron_barrier_ev": 1.588, "hole_barrier_ev": 2.313}, "dielectric_dependent_pbe0_at_rest": {"electron_barrier_ev": 1.825, "hole_barrier_ev": 2.528}}, "tests_of_the_structures": {"stacks": {"calculated": 10, "passed": 10}, "cells_of_the_glass": {"calculated": 6, "passed": 6}}, "definitions": "The barrier for holes is the channel's valence edge less the insulator's, and that for electrons is the insulator's conduction edge less the channel's. By our own rule, the glass's valence edge passes over one filled level for every 20 anions, which in oxides usually puts it 0.2 to 0.7 eV under the highest, and with nitrogen can put it further. Its conduction edge passes over up to as many empty levels that are spread over fewer than ten atoms.", "run_times": ["r²SCAN and HSE06 on the channel's crystal in our DFT code (8 atoms): 118 s on 16 vCPUs (AMD EPYC).", "melt and quench of the insulator on the channel with PET-MAD, 10 runs (251 atoms): 640 to 1,370 s each on 16 vCPUs (AMD EPYC, Intel Xeon).", "r²SCAN relaxation of the stack in our DFT code, 10 runs (251 atoms): 369 to 753 s each on 16 vCPUs (AMD EPYC, Intel Xeon).", "melt, quench and vibrations of the glass with PET-MAD, on its energy's gradient, 6 runs (114 atoms): 3,923 to 4,163 s each on 4 vCPUs (AMD EPYC).", "r²SCAN relaxation of the glass in our DFT code, 6 runs (114 atoms): 209 to 2,158 s each on 16 vCPUs (AMD EPYC, Intel Xeon).", "levels of the glass in our DFT code, once with HSE06 and twice with dielectric-dependent PBE0, 6 runs (114 atoms): 312 to 737 s each on 16 vCPUs (AMD EPYC, Intel Xeon)."]}